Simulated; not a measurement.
{"formula": "C8H24As6BiN2RbS12", "space_group": "R-3", "property": "relaxed structure and formation energy", "method": {"name": "r²SCAN+rVV10", "program": "dft", "known_error": "On molecular and organic crystals with hydrogen in our tests, none with a Hubbard U, it put 14 formation energies 0.1 eV per atom below their measured enthalpies, and made volumes 5% too small, on average. Its competing phases and elements may have used any of our builds. Put on one zero, their energies agreed within 0.13 meV per atom in nine of ten, but about one magnetic run in fifty ended in another state."}, "notes": ["A learned potential took the relaxation's first steps, and DFT finished it. No distortion of lower symmetry was looked for, except any that an order of spins or orbitals brings, so the crystal may be unstable against one.", "The values with spin–orbit coupling rest on a further run, with no atom moved. All the others leave it out.", "The hull is built from a list of measured and predicted phases of these elements, in the same method. Most of those were relaxed by a learned potential and then loosely by DFT, which in a few left the potential's cell as it was.", "Without spin–orbit coupling, which lowers free atoms of Tl, Pb, Bi and Po, the cohesive energy is too high.", "The formation energy leaves out zero-point energy, which matters with so much hydrogen.", "An organic compound can lie far above the hull and still keep, since its bonds change only over high barriers.", "The groups are judged by their atoms' distances, and leave out bonds to metals.", "A label such as C1 counts that element's sites, in the structure's order.", "Our list of phases has no other structure of this formula, so none was compared.", "Without spin–orbit coupling, the gap in r²SCAN+rVV10 of a compound of Pb, Bi or Po can be far wider than the real one, as it is in PbTe and Bi₂Te₃.", "With spin–orbit coupling a gap in r²SCAN+rVV10 is usually too narrow, so it needn't be nearer the real one than the gap without."], "values": {"formation_energy_eV_per_atom": -0.24, "energy_above_hull_meV_per_atom": 51, "cohesive_energy_eV_per_atom": 3.68, "band_gap_eV": 2.28, "gap_is_direct": false, "least_direct_gap_eV": 2.53, "density_g_per_cm3": 2.76, "volume_Å3_per_atom": 14.21, "magnetic_order": "none", "formation_energy_with_spin_orbit_eV_per_atom": -0.234, "band_gap_with_spin_orbit_eV": 2.06, "least_direct_gap_with_spin_orbit_eV": 2.26, "covalent_groups_of_non_metals_per_formula_unit": {"C4H12N": 2, "As3S6": 2}, "dimensions_of_bonding": 3, "is_polar": false, "nearest_neighbours_Å": {"C–H": 1.09, "C–N": 1.49, "As–S": 2.2, "Bi–S": 2.83, "Rb–S": 3.4}, "neighbours": {"Rb": "6 S at 3.40 Å", "Bi": "6 S at 2.83 Å [BiS₆ octahedron]", "C1 and C2": "3 H at 1.09 Å and 1 N at 1.49 to 1.50 Å", "As": "3 S (1 at 2.20, 1 at 2.31 and 1 at 2.34 Å) [AsS₃ trigonal pyramid]", "N": "4 C (3 at 1.49 and 1 at 1.50 Å)", "H1, H2, H3 and H4": "1 C at 1.09 Å", "S1": "1 As at 2.20 Å and 1 Bi at 2.83 Å (As–S–Bi 102°)", "S2": "2 As at 2.31 and 2.34 Å (92° apart) and 1 Rb at 3.40 Å"}, "lowest_mixture_of_other_formulas": [{"formula": "CH4", "space_group": "I-43m", "share_of_atoms": 0.37, "formation_energy_eV_per_atom": -0.258, "structure_is_from": "the Materials Project"}, {"formula": "As2S3", "space_group": "P2_1/c", "share_of_atoms": 0.208, "formation_energy_eV_per_atom": -0.172, "structure_is_from": "the Materials Project"}, {"formula": "(NH4)2S", "space_group": "Fm-3m", "share_of_atoms": 0.204, "formation_energy_eV_per_atom": -0.377, "structure_is_from": "OQMD"}, {"formula": "Rb2As4S7", "space_group": "Pc", "share_of_atoms": 0.09, "formation_energy_eV_per_atom": -0.55, "structure_is_by_analogy": true}, {"formula": "C", "share_of_atoms": 0.074}, {"formula": "Rb2Bi8S13", "space_group": "C2/m", "share_of_atoms": 0.053, "formation_energy_eV_per_atom": -0.631, "structure_is_by_analogy": true}], "energy_above_that_mixture_meV_per_atom": 51}, "structure": {"cell": {"a": 9.759, "c": 27.915}, "sites": [["Rb", "3a", 0, 0, 0], ["Bi", "3b", 0, 0, 0.5], ["C", "6c", 0, 0, 0.2565], ["C", "18f", 0.0317, 0.1574, 0.672], ["As", "18f", 0.0467, 0.2174, 0.1395], ["N", "6c", 0, 0, 0.3101], ["H", "18f", 0.0212, 0.1149, 0.2442], ["H", "18f", 0.021, 0.153, 0.6332], ["H", "18f", 0.0522, 0.8154, 0.3108], ["H", "18f", 0.088, 0.5725, 0.3495], ["S", "18f", 0.0202, 0.2462, 0.4412], ["S", "18f", 0.048, 0.2308, 0.903]], "relaxed_in": "r²SCAN+rVV10", "before_relaxation": {"source": "a calculated one from the Materials Project", "space_group": "R-3", "cell": {"a": 10.044, "c": 28.672}, "sites": [["Rb", "3a", 0, 0, 0], ["Bi", "3b", 0, 0, 0.5], ["C", "6c", 0, 0, 0.2559], ["C", "18f", 0.0316, 0.1536, 0.674], ["As", "18f", 0.0528, 0.218, 0.1398], ["N", "6c", 0, 0, 0.3083], ["H", "18f", 0.0251, 0.1136, 0.2437], ["H", "18f", 0.0321, 0.1524, 0.6358], ["H", "18f", 0.0567, 0.8236, 0.3121], ["H", "18f", 0.0921, 0.5693, 0.3541], ["S", "18f", 0.0073, 0.2356, 0.4415], ["S", "18f", 0.0547, 0.2284, 0.9016]]}}, "notes_on_the_results": {"notes": ["Through its 6 S, Bi shares corners with 6 As. Through its 3 S, As shares corners with 1 Bi and 2 As (As–S–As 92°). That count leaves out Rb, C and N.", "The formation energy is relative to bcc Rb, rhombohedral Bi, graphite, grey As, N₂ molecules, H₂ molecules and orthorhombic S₈.", "The relaxed crystal is itself among the listed phases, one from the Materials Project, and the Materials Project or the COD lists a sample in its space group.", "No moments survive from a start with parallel spins.", "The band gap is indirect, from the zone-boundary point k = (0, 0.5, 1) to the zone-boundary point k = (0, 0, 1.5). The least direct gap lies at the zone-boundary point k = (0, 0, 1.5). Here k is in the reciprocal axes of the conventional cell."]}, "run_times": {"relaxation_and_ground_state": ["The learned potential PET-MAD, first guess at the structure, which DFT may not use (54 atoms): 36 s on 4 vCPUs (AMD EPYC).", "r²SCAN+rVV10 single point (54 atoms, 16 k-points, spin-polarised): 13 s on 16 vCPUs (AMD EPYC).", "r²SCAN+rVV10 single point (54 atoms, 2×2×2 k-mesh): 15 s on 4 vCPUs (AMD EPYC).", "r²SCAN+rVV10 relaxation, 2 runs (54 atoms): 19 s (4×4×4 k-mesh, 2 steps) and 26 s (16 k-points, 10 steps) on 16 vCPUs (AMD EPYC).", "r²SCAN+rVV10 single point with band energies, 2 runs (54 atoms, 16 k-points): 20 s (bands at 35 k-points) and 27 s (bands at 48 k-points) on 16 vCPUs (AMD EPYC).", "r²SCAN+rVV10+SOC single point with band energies, 2 runs (54 atoms, 2×2×2 k-mesh): 20 s (with a search for the band edges over many further k-points) and 27 s (bands at 9 k-points) on 16 vCPUs (AMD EPYC).", "Together these used 44 vCPU-minutes."]}}